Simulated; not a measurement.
{"formula": "C10H6F3N", "space_group": "P2_12_12_1", "property": "orbital make-up of the electronic states", "method": {"name": "r²SCAN+rVV10, with Löwdin's projections of the states", "program": "our DFT code", "known_error": "In our tests on 61 crystals, our DFT code and VASP agreed within 0.05 eV on a centre and 1 point on a share nine times in ten, but another choice of orbitals often changes a share by 10 to 60% of itself, and typically moves a centre by 0.1 eV, or by 0.3 for an early metal's d and 0.7 for a metal's p."}, "notes": ["Our DFT code projects the states on free atoms' orbitals, made orthogonal by Löwdin's method, and our own script averages over energy, so counts and shares are approximate.", "A shell's centre is the mean energy of the middle 80% of its filled states, over all its element's atoms, and its marks are the means around their 10% and 90% points. Its count includes its share of the bonds, so a formally empty shell has one too.", "What a shell has below the lowest energy that is counted, as in the 2s bands of N, O and F, is left out, so its count can be short.", "Energies are from the valence-band top, and states are counted down to −12 eV. A shell may have gaps between its marks, so its centre is a mean and needn't be a level. Weight in a distant band can pull a mark far out, and the centre too.", "The shares of the highest filled and the lowest empty state are means over any states that are degenerate with them. Those within 0.3 eV can differ, since a flatter band nearby can outweigh that state.", "The rest of the states lies in shells that aren't named, such as most elements' outer s, or in no orbital, as between the atoms.", "The remaining notes are on the crystal's structure and ground state.", "In a crystal of molecules, the gap in r²SCAN+rVV10 was typically 35 to 45% narrower than by G₀W₀ in our tests."], "values": {"filled_shells": {"C 2p": {"electrons_per_atom": 2.7, "centre_eV": -4.93, "lower_mark_eV": -9.8, "upper_mark_eV": -1.0}, "H 1s": {"electrons_per_atom": 0.7, "centre_eV": -5.62, "lower_mark_eV": -9.7, "upper_mark_eV": -2.9}, "N 2p": {"electrons_per_atom": 3.6, "centre_eV": -3.17, "lower_mark_eV": -9.0, "upper_mark_eV": -0.4}, "F 2p": {"electrons_per_atom": 5.1, "centre_eV": -5.87, "lower_mark_eV": -9.4, "upper_mark_eV": -4.1}}, "shares_within_0.3_eV_of_the_valence_band_top_percent": {"C 2p": 89, "N 2p": 8, "F 2p": 1, "the rest": 2}, "shares_within_0.3_eV_of_the_conduction_band_bottom_percent": {"C 2p": 85, "N 2p": 10, "F 2p": 1, "the rest": 4}, "shares_of_the_highest_filled_state_percent": {"C 2p": 94, "N 2p": 3, "F 2p": 2, "the rest": 1}, "shares_of_the_lowest_empty_state_percent": {"C 2p": 84, "N 2p": 10, "F 2p": 1, "the rest": 4}}, "structure": {"cell": {"a": 4.639, "b": 12.535, "c": 13.717}, "sites": [["C", "4a", 0.0102, 0.0871, 0.1208], ["C", "4a", 0.0463, 0.2624, 0.7059], ["C", "4a", 0.0853, 0.697, 0.7275], ["C", "4a", 0.0967, 0.0183, 0.2821], ["C", "4a", 0.0993, 0.5883, 0.1782], ["C", "4a", 0.1519, 0.0175, 0.1812], ["C", "4a", 0.1461, 0.5896, 0.0703], ["C", "4a", 0.1574, 0.2687, 0.9012], ["C", "4a", 0.1916, 0.6596, 0.3402], ["C", "4a", 0.2493, 0.662, 0.2384], ["H", "4a", -0.0105, 0.2557, 0.6297], ["H", "4a", 0.0485, 0.0875, 0.0429], ["H", "4a", 0.2107, 0.9634, 0.3293], ["H", "4a", 0.1975, 0.2724, 0.9794], ["H", "4a", 0.2434, 0.6388, 0.7516], ["H", "4a", 0.1931, 0.0386, 0.6518], ["N", "4a", 0.0327, 0.6988, 0.6302], ["F", "4a", 0.012, 0.5091, 0.0243], ["F", "4a", 0.0469, 0.6813, 0.0298], ["F", "4a", 0.0721, 0.4167, 0.5458]], "relaxed_in": "r²SCAN+rVV10", "starting_structure": "a measured one from the Crystallography Open Database"}, "ground_state": {"method": "r²SCAN+rVV10", "program": "our DFT code", "energy_above_hull_meV_per_atom": 304, "magnetic_order": "none"}, "notes_on_the_results": {"notes": ["The remaining notes are on the crystal's structure and ground state.", "Its volume ends 5% smaller than in the measured structure from which it began. The calculation leaves out thermal and zero-point expansion."]}, "run_times": {"this_property": ["Our DFT code, r²SCAN+rVV10 single point with density of states (80 atoms, 54 k-points, 240-point k-mesh for the density of states): 10 min on 16 vCPUs (Intel Xeon)."]}}